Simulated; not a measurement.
{"formula": "LaPtBi", "space_group": "F-43m", "property": "orbital make-up of the electronic states", "method": {"name": "r²SCAN+rVV10, with Löwdin's projections of the states", "program": "our DFT code", "known_error": "In our tests on 61 crystals, our DFT code and VASP agreed within 0.05 eV on a centre and 1 point on a share nine times in ten, but another choice of orbitals often changes a share by 10 to 60% of itself, and typically moves a centre by 0.1 eV, or by 0.3 for an early metal's d and 0.7 for a metal's p."}, "notes": ["Our DFT code projects the states on free atoms' orbitals, made orthogonal by Löwdin's method, and our own script averages over energy, so counts and shares are approximate.", "A shell's centre is the mean energy of the middle 80% of its filled states, over all its element's atoms, and its marks are the means around their 10% and 90% points. Its count includes its share of the bonds, so a formally empty shell has one too.", "Energies are from the Fermi level, and states are counted down to −12 eV, or −17 for La 5d, Bi 6s and Bi 6p. A shell may have gaps between its marks, so its centre is a mean and needn't be a level. Weight in a distant band can pull a mark far out, and the centre too.", "Densities of states are of both spins, and are converged to about 5%, except beside narrow peaks and in dips. Those at the Fermi level are averaged over about 0.1 eV, so beside a steep edge they take in its tail.", "The rest of the states lies in shells that aren't named, such as most elements' outer s, or in no orbital, as between the atoms. Most metals' empty p shells aren't projected on, so their neighbours' counts and shares take in part of that weight.", "The d shell of La is wide enough to take in part of the neighbours' states, so its weight in the filled states and at the Fermi level can be too high.", "The f shell of La is empty in the free atom, so its count is mixed in from other states, and its weight in the filled states and at the Fermi level depends much on the projection.", "These states are calculated without spin–orbit coupling, which would split Bi 6p and Pt 5d."], "caution": "The crystal's structure or ground state is in some doubt; see the notes after the results.", "structure": {"cell": {"a": 6.903}, "sites": [["La", "4a", 0, 0, 0], ["Pt", "4c", 0.25, 0.25, 0.25], ["Bi", "4b", 0.5, 0.5, 0.5]], "relaxed_in": "r²SCAN+rVV10", "starting_structure": "a calculated one from the Materials Project"}, "values": {"filled_shells": {"La 5d": {"electrons_per_atom": 2.2, "centre_eV": -2.57, "lower_mark_eV": null, "upper_mark_eV": -0.7}, "La 4f": {"electrons_per_atom": 0.2, "centre_eV": -2.45, "lower_mark_eV": -4.2, "upper_mark_eV": -0.8}, "Pt 5d": {"electrons_per_atom": 9.0, "centre_eV": -3.22, "lower_mark_eV": -4.2, "upper_mark_eV": -1.8}, "Bi 6s": {"electrons_per_atom": 1.7, "centre_eV": -11.1, "lower_mark_eV": -11.3, "upper_mark_eV": -7.9}, "Bi 6p": {"electrons_per_atom": 3.5, "centre_eV": -2.72, "lower_mark_eV": -4.8, "upper_mark_eV": -0.9}}, "states_at_the_fermi_level_per_eV_per_atom": 0.005, "mean_states_per_eV_per_atom_in_ranges_from_the_fermi_level": {"−1.5 to 0 eV": 0.71, "−0.3 to 0 eV": 0.049, "0 to 0.3 eV": 0.003, "0 to 1.5 eV": 0.44}, "shares_at_the_fermi_level_percent": {"La 5d": 56, "Bi 6p": 27, "La 4f": 6, "Pt 5d": 6, "the rest": 6}, "states_at_the_fermi_level_per_eV_per_atom_of_its_element": {"La 5d": 0.008, "La 4f": 0.001, "Pt 5d": 0.001, "Bi 6s": 0.0, "Bi 6p": 0.004}}, "ground_state": {"method": "r²SCAN+rVV10", "program": "our DFT code", "energy_above_hull_meV_per_atom": 0, "magnetic_order": "none"}, "notes_on_the_results": {"notes": ["Part of La 5d lies far down, among the s bands, which pull its lower mark down to −6.8 eV, so that isn't given as a value.", "Within 1.5 eV of the Fermi level the density of states, per eV and atom and averaged over about 0.1 eV, is highest (2.55) at −0.95 eV. It stays above half of that from −1.08 to −0.78 eV. Within 1.5 eV of the Fermi level it is lowest (0.002) at +0.10 eV.", "The remaining notes are on the crystal's structure and ground state.", "The ground state's bands, in r²SCAN+rVV10, touch or overlap only slightly, and that functional can close a real gap."]}, "run_times": {"this_property": ["Our DFT code, r²SCAN+rVV10 single point with density of states (3 atoms, 9×9×9 k-mesh, 17×17×17 k-mesh for the density of states): 22 s on 4 vCPUs (AMD EPYC)."]}}